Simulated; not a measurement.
{"title": "PCl₃(g) → PCl₂* + Cl*, at the two atoms of one dimer (bare Ge and bare Ge) on otherwise H-covered Ge(001)-2×1", "sort": "dissociative adsorption", "process": "epitaxy on Ge from the vapour, or its doping, pretreatment or contamination", "equation": "PCl₃(g) → PCl₂* + Cl*", "surface": "H-covered Ge(001)-2×1: rows of dimers, eight to a cell. Each dangling bond bears H, except at the reacting site. The site is the two atoms of one dimer (Ge and Ge), which are bare. What it costs to uncover a site isn't counted. In the equation, * marks a group on the surface.", "molecules": ["phosphorus trichloride"], "series": [{"series": "dissociative adsorption, as the reaction changes (crystal: Ge; face: (001)-2×1; cover of the other sites: H; at the two atoms of one dimer (bare Ge and bare Ge))", "what_changes": "the reaction", "here": "PCl₃(g) → PCl₂* + Cl*"}, {"series": "dissociative adsorption, as the crystal changes (reaction: PCl₃(g) → PCl₂* + Cl*; face: (001)-2×1; cover of the other sites: H; site: the two atoms of one dimer)", "what_changes": "the crystal", "here": "Ge, at the two atoms of one dimer (bare Ge and bare Ge)"}, {"series": "dissociative adsorption, as the face changes (reaction: PCl₃(g) → PCl₂* + Cl*; crystal: Ge; cover of the other sites: H)", "what_changes": "the face", "here": "(001)-2×1, at the two atoms of one dimer (bare Ge and bare Ge)"}], "method": {"slab": "The slab has 7 atomic layers, and was built at the bulk's r²SCAN+rVV10 lattice constants. Its lowest two layers are held, as is the underside's ending of H. The top's reconstruction and cover were chosen, and weren't tested against others. For this record DFT relaxed all but the 64 held atoms of the slab's 158 (Ge₁₁₂H₄₆), in a periodic cell of 16.00 by 16.00 Å at 90° (2.56 nm²) that is 27.5 Å high.", "dft": "Plane-wave PAW DFT in our DFT code, with a cutoff of 510 eV (around which the plane waves fade out), the single k-point (0.25, 0.25), Gaussian smearing of 0.02 eV and a dipole correction. Each gas is one molecule in a box, at the same cutoff. Structures were converged on r²SCAN+rVV10's own forces, to 0.03 eV/Å unless a doubt says otherwise, by our optimiser, in which a learned potential only chooses the next point. Each energy is then a single point with a search for lower electronic states, magnetic ones included. The values in HSE06-D3(BJ), rev-vdW-DF2 and RPBE are such single points on r²SCAN+rVV10's structures, and not those methods' own minima or saddles. RPBE has no dispersion term, so can put a state that dispersion binds, as it does a large adsorbed molecule, far too high.", "search": "Paths were searched with the potential PET-MAD (PET-MAD-S 1.6, learned from r²SCAN without spin), with D3(BJ) added. From 2 choices of reacting atoms it relaxed 112 poses with the bonds half made, tried to climb from 18 of them to saddles, and drove the bonds from 10 other starts, and found 5 paths, repeats included. One of the lowest paths was then tried in DFT. Each saddle has a negative curvature in DFT, and was followed down on both sides. A lower path, or another reaction altogether, may exist. Any barrier between the gas and the path's start wasn't searched for in DFT.", "clusters": "A value “on a cluster” is the slab's in HSE06-D3(BJ), plus the named method's less HSE06-D3(BJ)'s on H12Cl3Ge9P, which is cut from each structure around the reacting atoms, with H on its 12 cut bonds. A gas is its own cluster. Those runs are our DFT code's, all-electron and scalar-relativistic, with the functionals in x2c-TZVPPall with added diffuse functions, and with no counterpoise correction. Whatever the cluster leaves out, such as most of a molecule's binding by dispersion, stays the hybrid's. As a test of the cut, the change from r²SCAN+rVV10 to HSE06-D3(BJ) in the barrier differs by 0.05 eV between cluster and slab, or 7% of that value.", "zero_point_terms": "They are harmonic, from the vibrations of 10 atoms at and around the reacting bonds, with all the others held. Each is for r²SCAN+rVV10's own states, and needn't suit a method whose value is between others.", "warnings": "The optimiser's points go through the program's interface for dynamics, which can warn of a trajectory's energy whenever the search jumps to an unrelated structure. A real change of electronic state at a given structure shows against its single point, and is then listed as a doubt."}, "known_errors": ["This sort of step missed our check against measurements. Against 3 measured activation energies of hydrides' and HCl's sticking on Si(001) and Ge(001), with zero-point terms added and the lowest of our mechanisms for each, r²SCAN+rVV10 was off by 0.33 eV on average (98% of their mean size), and too low in each. On the same structures the error was 0.26 eV (77%) in HSE06-D3(BJ), 0.21 eV (62%) in rev-vdW-DF2, 0.19 eV (57%) in RPBE. An apparent activation energy of sticking is only a rough measure of the saddle's energy from the gas.", "In 94 random steps of this kind, a second search with two to four times the tries found a path more than 0.1 eV lower, or one with no barrier, in 6, where barriers averaged 1.0 eV. Six slower ones hadn't ended, and neither search can find a mechanism that wasn't among its routes.", "On our structures, mostly of non-metals, VASP's single points repeated 133 of r²SCAN+rVV10's barriers to 0.008 eV on average (1% of their mean size), and 159 reaction energies to 0.012 eV (1%). A finer k-mesh moved such values by under 0.01 eV on average (under 1%), and by 0.17 eV at most.", "Energies are electronic ones, extrapolated to no smearing, with no zero-point, thermal or entropy terms and no spin–orbit coupling. They hold for this slab and coverage, and the slab's size wasn't varied for this case."], "doubts": ["Some of these results are doubtful; see the notes after them."], "reacting_bonds": {"site_and_mechanism": "PCl₂ goes to a surface Ge atom and Cl to the other", "bonds_to_form": ["P159–Ge12", "Cl160–Ge11"], "bonds_to_break": ["P159–Cl160"]}, "outcome": "One saddle was found on the path.", "values": [{"quantity": "barrier", "definition": "The energy of the saddle less that of the adsorbed complex. The path itself starts 0.46 eV above the latter, and no barrier between those two was calculated.", "eV": {"r²SCAN+rVV10": 0.63, "HSE06-D3(BJ)": 0.78, "rev-vdW-DF2": 0.54, "RPBE": 0.38, "ωB97M-V on a cluster": 0.85}, "agreement": "The slab's 3 methods with dispersion span 0.24 eV, or 38% of r²SCAN+rVV10's value.", "zero_point_term_to_add_eV": {"r²SCAN+rVV10": -0.03}}, {"quantity": "saddle's energy from the gas", "definition": "The energy of the saddle less that of the reactants apart. It's negative where the saddle lies below the gas's level.", "eV": {"r²SCAN+rVV10": -0.28, "HSE06-D3(BJ)": -0.29, "rev-vdW-DF2": -0.16, "RPBE": 0.45, "ωB97M-V on a cluster": -0.04}, "agreement": "The slab's 3 methods with dispersion agree on the sign, and span 0.13 eV, or 46% of r²SCAN+rVV10's value. RPBE, without dispersion, has the opposite sign to r²SCAN+rVV10.", "zero_point_term_to_add_eV": {"r²SCAN+rVV10": 0.0}}, {"quantity": "reverse barrier", "definition": "The energy of the saddle less that of the path's end.", "eV": {"r²SCAN+rVV10": 2.08, "HSE06-D3(BJ)": 2.25, "rev-vdW-DF2": 1.79, "RPBE": 1.62, "ωB97M-V on a cluster": 2.44}, "agreement": "The slab's 3 methods with dispersion span 0.46 eV, or 22% of r²SCAN+rVV10's value.", "zero_point_term_to_add_eV": {"r²SCAN+rVV10": -0.02}}, {"quantity": "largest rise", "definition": "Each method's own largest rise from one state to a later one, between the reactants and the products, among the states that it calculated. In r²SCAN+rVV10 it's from the adsorbed complex to the saddle.", "eV": {"r²SCAN+rVV10": 0.63, "HSE06-D3(BJ)": 0.78, "rev-vdW-DF2": 0.54, "RPBE": 0.45, "ωB97M-V on a cluster": 0.85}, "agreement": "The slab's 3 methods with dispersion span 0.24 eV, or 38% of r²SCAN+rVV10's value.", "zero_point_term_to_add_eV": {"r²SCAN+rVV10": -0.03}}, {"quantity": "adsorption energy", "definition": "The energy of the adsorbed complex less that of the reactants apart. It's negative where the gas binds, before it reacts. Only places near the reacting sites were searched.", "eV": {"r²SCAN+rVV10": -0.91, "HSE06-D3(BJ)": -1.06, "rev-vdW-DF2": -0.7, "RPBE": 0.07, "ωB97M-V on a cluster": -0.9}, "agreement": "The slab's 3 methods with dispersion agree on the sign, and span 0.36 eV, or 40% of r²SCAN+rVV10's value. RPBE, without dispersion, has the opposite sign to r²SCAN+rVV10.", "zero_point_term_to_add_eV": {"r²SCAN+rVV10": 0.03}}, {"quantity": "reaction energy", "definition": "The energy of the path's end less that of the reactants apart. It's negative where the step releases energy. The product is the minimum in which this path ends, and may not be the lowest.", "eV": {"r²SCAN+rVV10": -2.36, "HSE06-D3(BJ)": -2.54, "rev-vdW-DF2": -1.95, "RPBE": -1.17, "ωB97M-V on a cluster": -2.49}, "agreement": "The slab's 3 methods with dispersion agree on the sign, and span 0.59 eV, or 25% of r²SCAN+rVV10's value. RPBE, without dispersion, has the same sign as r²SCAN+rVV10.", "zero_point_term_to_add_eV": {"r²SCAN+rVV10": 0.03}}], "rate_constants": {"about": "log₁₀ of rates in s⁻¹ over one saddle at one site, by harmonic transition-state theory. Each takes its method's energies, and r²SCAN+rVV10's quantum vibrations of the atoms that the zero-point terms cover, with those under 50 cm⁻¹ raised to that. The spread is that of the methods with dispersion. It isn't the whole error, since tunnelling, other paths, anharmonic motion and the other atoms' entropy are left out. None is given where a barrier is too low for the theory, or from a molecule that the method binds by under 3kT. They haven't been checked against measurements, and aren't rates of growth or etching.", "tables": [{"of": "From the gas over the saddle. It's for a free site and an ideal gas at 1 Torr, and holds while adsorbed molecules mostly desorb again. None is given where they would mostly fill the site.", "rates": [{"celsius": 300, "log10_per_second": {"r²SCAN+rVV10": 2.8, "HSE06-D3(BJ)": 2.9, "rev-vdW-DF2": 1.8, "RPBE": -3.6, "ωB97M-V on a cluster": 0.8}, "spread_in_decades": 2.1}, {"celsius": 400, "log10_per_second": {"r²SCAN+rVV10": 2.6, "HSE06-D3(BJ)": 2.7, "rev-vdW-DF2": 1.7, "RPBE": -2.9, "ωB97M-V on a cluster": 0.8}, "spread_in_decades": 1.9}, {"celsius": 500, "log10_per_second": {"r²SCAN+rVV10": 2.4, "HSE06-D3(BJ)": 2.5, "rev-vdW-DF2": 1.7, "RPBE": -2.3, "ωB97M-V on a cluster": 0.9}, "spread_in_decades": 1.6}]}, {"of": "From the adsorbed complex over the saddle. The molecule can desorb instead, so this doesn't rank gases by how readily they react.", "rates": [{"celsius": 300, "log10_per_second": {"r²SCAN+rVV10": 7.3, "HSE06-D3(BJ)": 6.1, "rev-vdW-DF2": 8.1, "RPBE": null, "ωB97M-V on a cluster": 5.4}, "spread_in_decades": 2.7}, {"celsius": 400, "log10_per_second": {"r²SCAN+rVV10": 8.1, "HSE06-D3(BJ)": 7.1, "rev-vdW-DF2": 8.8, "RPBE": null, "ωB97M-V on a cluster": 6.5}, "spread_in_decades": 2.3}, {"celsius": 500, "log10_per_second": {"r²SCAN+rVV10": 8.7, "HSE06-D3(BJ)": 7.8, "rev-vdW-DF2": 9.4, "RPBE": null, "ωB97M-V on a cluster": 7.3}, "spread_in_decades": 2.1}]}, {"of": "Backwards from the path's end over the saddle.", "rates": [{"celsius": 300, "log10_per_second": {"r²SCAN+rVV10": -5.6, "HSE06-D3(BJ)": -7.1, "rev-vdW-DF2": -3.0, "RPBE": -1.5, "ωB97M-V on a cluster": -8.8}, "spread_in_decades": 5.8}, {"celsius": 400, "log10_per_second": {"r²SCAN+rVV10": -2.9, "HSE06-D3(BJ)": -4.2, "rev-vdW-DF2": -0.7, "RPBE": 0.6, "ωB97M-V on a cluster": -5.6}, "spread_in_decades": 4.9}, {"celsius": 500, "log10_per_second": {"r²SCAN+rVV10": -0.9, "HSE06-D3(BJ)": -2.0, "rev-vdW-DF2": 1.1, "RPBE": 2.1, "ωB97M-V on a cluster": -3.2}, "spread_in_decades": 4.3}]}]}, "states": {"about": "All of these are r²SCAN+rVV10's, unless a key names another method. An atom's number is its place in the cell, and a bonded neighbour is any atom within about 1.3 times the sum of the covalent radii, which at a saddle can be a mere contact. Energies count from the surface before the step, with any arriving gas far away. An imaginary wavenumber is from DFT's curvature along a direction that the optimiser's model gave, so its size is a lower limit. Bader's charges are left out where their basins were doubtful, and on a slab with covalent bonds between like atoms, where their signs can mislead. Löwdin's are on another scale, and are too positive by the electrons that their orbitals miss, as their mean shows. A slab's gap and edges are those of the whole thin slab at its k-points, surface states and underside included, so they aren't the material's own. Those points omit Γ, so they can overstate even the slab's gap, and serve only to compare states. Where a molecule has no bound empty level, its LUMO is a state of its box. The dipole is the whole cell's, and is positive where its positive end is on top.", "in_order": [{"state": "the surface before the step", "is": "a minimum", "bonded_neighbours_Å": {"Ge11": "Ge23 2.43, Ge27 2.44, Ge12 2.50", "Ge12": "Ge11 2.50, Ge28 2.52, Ge24 2.52"}, "loewdin_charges_e": {"Ge11": 0.21, "Ge12": -0.1, "mean of all atoms": 0.03}, "gap_eV": {"r²SCAN+rVV10": 1.12, "HSE06-D3(BJ)": 1.5}, "band_edges_from_the_vacuum_eV": {"r²SCAN+rVV10": {"highest_filled": -5.08, "lowest_empty": -3.97}, "HSE06-D3(BJ)": {"highest_filled": -5.24, "lowest_empty": -3.74}}, "dipole_e_Å": 0.15}, {"state": "the arriving gas", "is": "a molecule of PCl₃", "lengths_Å": {"P159–Cl160": 2.06}, "bonded_neighbours_Å": {"P159": "Cl160 2.06, Cl161 2.06, Cl162 2.06", "Cl160": "P159 2.06"}, "loewdin_charges_e": {"P159": 0.76, "Cl160": -0.16, "mean of all atoms": 0.07}, "homo_lumo_gap_eV": {"r²SCAN+rVV10": 5.21, "HSE06-D3(BJ)": 6.04}}, {"state": "the adsorbed complex", "is": "a minimum off the path, the lowest that was found with the gas whole, which may lie at another site", "energy_eV": -0.91, "lengths_Å": {"P159–Cl160": 2.02, "P159–Ge11": 2.38, "P159–Ge12": 3.64}, "bonded_neighbours_Å": {"Ge11": "P159 2.38, Ge23 2.47, Ge27 2.47, Ge12 2.56", "Ge12": "Ge24 2.52, Ge28 2.52, Ge11 2.56", "P159": "Cl161 2.02, Cl162 2.02, Cl160 2.02, Ge11 2.38", "Cl160": "P159 2.02"}, "loewdin_charges_e": {"Ge11": 0.04, "Ge12": -0.14, "P159": 0.96, "Cl160": -0.1, "mean of all atoms": 0.03}, "gap_eV": {"r²SCAN+rVV10": 1.63, "HSE06-D3(BJ)": 2.06}, "dipole_e_Å": 0.44, "other_bonds_since_the_reactants": "Ge11–P159 formed"}, {"state": "the path's start", "is": "a minimum", "energy_eV": -0.45, "lengths_Å": {"P159–Ge12": 3.41, "Cl160–Ge11": 2.77, "P159–Cl160": 2.13}}, {"state": "the saddle", "is": "a saddle", "energy_eV": -0.28, "lengths_Å": {"P159–Ge12": 2.76, "Cl160–Ge11": 2.36, "P159–Cl160": 2.44}, "angles_deg": {"Cl160–P159–Ge12": 80, "P159–Cl160–Ge11": 101}, "imaginary_wavenumber_per_cm": 121, "bonded_neighbours_Å": {"Ge11": "Cl160 2.36, Ge23 2.44, Ge27 2.44, Ge12 2.48", "Ge12": "Ge24 2.47, Ge11 2.48, Ge28 2.48, P159 2.76", "P159": "Cl161 2.05, Cl162 2.16, Cl160 2.44, Ge12 2.76", "Cl160": "Ge11 2.36, P159 2.44"}, "loewdin_charges_e": {"Ge11": 0.23, "Ge12": -0.07, "P159": 0.63, "Cl160": -0.12, "mean of all atoms": 0.03}, "gap_eV": {"r²SCAN+rVV10": 1.09, "HSE06-D3(BJ)": 1.56}, "dipole_e_Å": -0.17}, {"state": "the path's end", "is": "a minimum", "energy_eV": -2.36, "lengths_Å": {"P159–Ge12": 2.37, "Cl160–Ge11": 2.19, "P159–Cl160": 4.19}, "bonded_neighbours_Å": {"Ge11": "Cl160 2.19, Ge23 2.44, Ge27 2.45, Ge12 2.52", "Ge12": "P159 2.37, Ge28 2.46, Ge24 2.46, Ge11 2.52", "P159": "Cl162 2.07, Cl161 2.08, Ge12 2.37", "Cl160": "Ge11 2.19"}, "loewdin_charges_e": {"Ge11": 0.3, "Ge12": 0.05, "P159": 0.48, "Cl160": -0.27, "mean of all atoms": 0.03}, "gap_eV": {"r²SCAN+rVV10": 1.77, "HSE06-D3(BJ)": 2.17}, "dipole_e_Å": -0.12}]}, "structures": {"about": "Positions in Å of the reacting groups and the atoms that hold them, with the vacuum along +z. The slab is periodic in its plane, so two bonded atoms may be printed a cell apart. The minima and saddles are r²SCAN+rVV10's.", "the path's start": "Ge11 9.04 8.00 15.01; Ge12 11.48 7.99 15.73; Ge23 8.11 5.96 14.04; Ge24 11.88 6.10 14.12; Ge27 8.10 10.05 14.06; Ge28 11.88 9.90 14.13; P159 9.70 7.90 18.63; Cl160 7.89 7.90 17.52; Cl161 10.08 9.91 18.65; Cl162 8.87 7.67 20.51", "the saddle": "Ge11 8.90 8.00 15.09; Ge12 11.34 7.99 15.50; Ge23 8.09 5.94 14.06; Ge24 11.90 6.04 14.09; Ge27 8.09 10.07 14.07; Ge28 11.90 9.97 14.11; P159 10.89 7.60 18.19; Cl160 8.60 7.98 17.43; Cl161 11.76 9.42 18.50; Cl162 9.92 7.54 20.12", "the path's end": "Ge11 8.69 7.98 15.24; Ge12 11.21 8.01 15.33; Ge23 8.10 5.95 14.02; Ge24 11.89 6.00 14.09; Ge27 8.09 10.04 14.06; Ge28 11.88 10.02 14.09; P159 11.93 8.08 17.59; Cl160 7.77 7.87 17.23; Cl161 13.72 9.07 17.22; Cl162 10.73 9.64 18.23"}, "notes_on_the_results": {"doubts": ["The path's start lies 0.46 eV above the adsorbed complex. No path up to it was converged, so a higher saddle may lie there. Or a much easier way may start from that complex."]}, "run_times": ["relaxations with the learned potential PET-MAD and D3(BJ) (158 atoms): 27 s on 8 vCPUs (Intel Xeon).", "search for the step's paths with the learned potential PET-MAD and D3(BJ) (162 atoms): 4,420 s on 16 vCPUs (Intel Xeon).", "r²SCAN+rVV10 relaxation in our DFT code, with the learned potential PET-MAD choosing the steps, 4 runs (158 to 162 atoms): 108 to 479 s each on 16 vCPUs (AMD EPYC, Intel Xeon).", "r²SCAN+rVV10 single point in our DFT code, with a search for lower electronic states, 7 runs (158 to 162 atoms): 238 to 636 s each on 16 vCPUs (AMD EPYC, Intel Xeon).", "r²SCAN+rVV10 relaxation of a molecule in our DFT code, with the learned potential PET-MAD choosing the steps (4 atoms): 27 s on 8 vCPUs (AMD EPYC).", "r²SCAN+rVV10 single point of a molecule in our DFT code, with a search for lower electronic states (4 atoms): 20 s on 8 vCPUs (AMD EPYC).", "r²SCAN+rVV10 search for saddles and their ends in our DFT code, with the learned potential PET-MAD choosing the steps (162 atoms): 2,809 s on 16 vCPUs (Intel Xeon).", "rev-vdW-DF2 single point of a molecule in our DFT code, with a search for lower electronic states (4 atoms): 22 s on 8 vCPUs (AMD EPYC).", "RPBE single point of a molecule in our DFT code, with a search for lower electronic states (4 atoms): 11 s on 8 vCPUs (AMD EPYC).", "HSE06-D3(BJ) single point of a molecule in our DFT code, with a search for lower electronic states (4 atoms): 25 s on 8 vCPUs (AMD EPYC).", "rev-vdW-DF2 single point in our DFT code, with a search for lower electronic states (158 atoms): 143 s on 16 vCPUs (AMD EPYC).", "RPBE single point in our DFT code, with a search for lower electronic states (158 atoms): 138 s on 16 vCPUs (AMD EPYC).", "HSE06-D3(BJ) single point in our DFT code, with a search for lower electronic states (158 atoms): 40 s on one H200.", "rev-vdW-DF2 single points on 3 structures in our DFT code, with a search for lower electronic states (162 atoms): 571 s on 16 vCPUs (AMD EPYC).", "RPBE single points on 3 structures in our DFT code, with a search for lower electronic states (162 atoms): 559 s on 16 vCPUs (AMD EPYC).", "HSE06-D3(BJ) single points on 3 structures in our DFT code, with a search for lower electronic states (162 atoms): 124 s on one H100.", "r²SCAN+rVV10 force constants by finite differences in our DFT code, 4 runs (158 to 162 atoms): 803 to 1,794 s each on 16 vCPUs (AMD EPYC).", "r²SCAN+rVV10 force constants by finite differences in our DFT code (4 atoms): 93 s on 8 vCPUs (AMD EPYC).", "single points of a molecule or a capped cluster in HSE06-D3(BJ), ωB97M-V, r²SCAN+rVV10, in a triple-zeta basis, in our DFT code, 2 runs (4 to 21 atoms): 9 to 26 s each on 8 vCPUs (AMD EPYC).", "single points of a molecule or a capped cluster in HSE06-D3(BJ), ωB97M-V, r²SCAN+rVV10, in a triple-zeta basis, in our DFT code, 3 runs (25 atoms): 37 to 47 s each on 16 vCPUs (AMD EPYC, Intel Xeon)."]}